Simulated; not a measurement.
{"formula": "Na2BiCrF8", "space_group": "Cmmm", "property": "orbital make-up of the electronic states", "method": {"name": "r²SCAN+U (U = 1 eV on Cr), with Löwdin's projections of the states", "program": "our DFT code", "known_error": "In our tests on eleven compounds of Cr to Ni, VASP's U, which acts on other orbitals than our DFT code's, gave the d states 1 to 9 points more of the valence edge, in one made the lowest empty state another band's, and moved the d states' centre up by up to 0.4 eV and the anion's p down by up to 0.6 in the five where those were compared, while another choice of orbitals often changes a share by 10 to 60% of itself."}, "notes": ["Our DFT code projects the states on free atoms' orbitals, made orthogonal by Löwdin's method, and our own script averages over energy, so counts and shares are approximate.", "A shell's centre is the mean energy of the middle 80% of its filled states, over all its element's atoms, and its marks are the means around their 10% and 90% points. Its count includes its share of the bonds, so a formally empty shell has one too.", "What a shell has below the lowest energy that is counted, as in the 2s bands of N, O and F, is left out, so its count can be short.", "Energies are from the valence-band top, and states are counted down to −12 eV, or −17 for Bi 6s. A shell may have gaps between its marks, so its centre is a mean and needn't be a level. Weight in a distant band can pull a mark far out, and the centre too.", "The U lowers the filled states of the shell that it acts on and raises the empty ones, so these figures depend on its size.", "The shares of the highest filled and the lowest empty state are means over any states that are degenerate with them. Those within 0.3 eV can differ, since a flatter band nearby can outweigh that state.", "The rest of the states lies in shells that aren't named, such as most elements' outer s, or in no orbital, as between the atoms. Most metals' empty p shells aren't projected on, so their neighbours' counts and shares take in part of that weight.", "These states are calculated without spin–orbit coupling, which would split Bi 6p.", "The remaining notes are on the crystal's structure and ground state.", "In our tests on five chlorides and bromides, the gap in r²SCAN with a U was up to 1.5 eV too narrow. We have tested no fluoride, whose gap may be several eV too narrow.", "With spin–orbit coupling a gap in r²SCAN+U is usually too narrow, so it needn't be nearer the real one than the gap without.", "r²SCAN+U can choose the wrong magnetic order, or give one to a crystal that really has none."], "caution": "The crystal's structure or ground state is in some doubt; see the notes after the results.", "structure": {"cell": {"a": 7.08, "b": 7.157, "c": 6.775}, "sites": [["Na", "4k", 0, 0, 0.2703], ["Bi", "2b", 0.5, 0, 0], ["Cr", "2c", 0.5, 0, 0.5], ["F", "4g", 0.1899, 0, 0], ["F", "4h", 0.2339, 0, 0.5], ["F", "8n", 0, 0.3187, 0.2854]], "relaxed_in": "r²SCAN+U (U = 1 eV on Cr)", "starting_structure": "a calculated one from the Alexandria database"}, "values": {"filled_shells": {"Bi 6s": {"electrons_per_atom": 1.9, "centre_eV": -8.17, "lower_mark_eV": -9.9, "upper_mark_eV": -1.1}, "Bi 6p": {"electrons_per_atom": 0.9, "centre_eV": -4.86, "lower_mark_eV": -5.6, "upper_mark_eV": -3.3}, "Cr 3d": {"electrons_per_atom": 3.8, "centre_eV": -2.09, "lower_mark_eV": -5.1, "upper_mark_eV": -0.1}, "F 2p": {"electrons_per_atom": 5.7, "centre_eV": -3.47, "lower_mark_eV": -5.1, "upper_mark_eV": -2.1}}, "shares_within_0.3_eV_of_the_valence_band_top_percent": {"Cr 3d": 62, "F 2p": 33, "Bi 6s": 1, "the rest": 4}, "shares_within_0.3_eV_of_the_conduction_band_bottom_percent": {"Cr 3d": 47, "Bi 6p": 34, "F 2p": 10, "the rest": 9}, "shares_of_the_highest_filled_state_percent": {"Cr 3d": 63, "F 2p": 35, "the rest": 2}, "shares_of_the_lowest_empty_state_percent": {"Cr 3d": 45, "Bi 6p": 36, "F 2p": 9, "the rest": 10}, "other_spins_edge_below_the_valence_band_top_eV": 0.77, "other_spins_edge_above_the_conduction_band_bottom_eV": 0.5, "top_and_bottom_have_opposite_spins": false}, "ground_state": {"method": "r²SCAN+U", "program": "our DFT code", "energy_above_hull_meV_per_atom": 72, "magnetic_order": "ferromagnetic", "kind_of_order_is_decided_in_this_method": false}, "notes_on_the_results": {"notes": ["The remaining notes are on the crystal's structure and ground state.", "The magnetic order is undecided, since the lowest states are too close to rank with confidence.", "The gap depends on the order: in r²SCAN+U and on the same k-points, another state, with opposed spins and no net moment, has a gap that is 0.16 eV wider."]}, "run_times": {"this_property": ["Our DFT code, r²SCAN+U single point with density of states (12 atoms, 100 k-points, 968-point k-mesh for the density of states, spin-polarised): 55 s on 16 vCPUs (Intel Xeon)."]}}